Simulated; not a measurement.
{"formula": "Cr3Ir", "space_group": "Pm-3n", "property": "sound speeds, the Debye temperature, and rough estimates of the thermal conductivity", "method": {"name": "Christoffel's equation for sound, starting from the crystal as relaxed in r²SCAN+D4", "program": "dft", "run_in": "r²SCAN+D4", "by_quantity": ["Debye temperature, longitudinal speed of sound, transverse speed of sound: r²SCAN+D4, from the elastic constants"], "in_general": "The elastic constants, from strained cells in the ground state's own method, give the speeds and the Debye temperature. Cahill's model gives the conductivity of a glass, and Slack's formula a rough one for the crystal, with no scattering calculated and the anharmonicity guessed from Poisson's ratio. In our test on 51 measured crystals, with r²SCAN's elastic constants, Slack's was typically off by a factor of 2.6, either way. The ground state's own program gives the stresses. Our own scripts fit the elastic constants to them, and apply the published formulas."}, "values": {"longitudinal_sound_speed_of_a_polycrystal_in_km/s": 5.44, "shear_sound_speed_of_a_polycrystal_in_km/s": 3.16, "Debye_mean_of_the_sound_speeds_in_km/s": 3.49, "highest_sound_speed_in_any_direction_in_km/s": 5.77, "lowest_sound_speed_in_any_direction_in_km/s": 2.91, "acoustic_impedance_of_a_polycrystal_in_MRayl": 60.7, "Debye_temperature_from_the_elastic_constants_in_K": 442, "least_lattice_thermal_conductivity_at_300_K_by_Cahill's_model_in_W/(m_K)": 1.04, "lattice_thermal_conductivity_at_300_K_by_Slack's_formula_in_W/(m_K)": null}, "structure": {"cell": {"a": 4.697}, "sites": [["Cr", "6c", 0.25, 0, 0.5], ["Ir", "2a", 0, 0, 0]], "relaxed_in": "r²SCAN+D4", "starting_structure": "a measured one from the Crystallography Open Database"}, "notes_on_the_results": {"notes": ["Sound, from the elastic constants by the DFT code's r²SCAN+D4: in a polycrystal 5.44 km/s lengthwise and 3.16 in shear, from a bulk modulus of 182 GPa, a shear modulus of 111 GPa and a density of 11.16 g/cm³. Its acoustic impedance is 60.7 MRayl.", "The three waves' speeds in km/s are 5.77, 2.91 and 2.91 along a. Over all directions they range from 2.91 to 5.77.", "Debye temperature: 442 K, from a mean speed of 3.49 km/s, which is over the single crystal's directions and weights the slowest waves most.", "Cahill's model gives 1.04 W/(m K) at 300 K for the conductivity that its lattice would have as a glass, which is roughly the least that it could have.", "In r²SCAN+D4 it is a metal, whose electrons carry and scatter heat, so Slack's estimate is left out.", "A scan of these strained cells with the program dftd4 found no sharp step in D4."]}, "run_times": {"this_calculation": ["r²SCAN+D4 relaxation in a fixed cell for the elastic constants, 5 runs (8 atoms, 15×15×15 k-mesh, spin-polarised): from 91 s (1 step) to 18 min (5 steps) on 16 vCPUs, summing to 57 min.", "dftd4, D4 dispersion coefficients under strain (8 atoms): 1 s on 4 vCPUs (Intel Xeon).", "Together these used 15 vCPU-hours."]}}